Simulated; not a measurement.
{"formula": "Pd9Al2Sn", "space_group": "P4/mmm", "property": "relaxed structure and formation energy", "method": {"name": "r²SCAN", "program": "dft", "known_error": "On alloys and other crystals with few anions or none in our tests, it missed measured formation enthalpies by 0.05 eV per atom and volumes by 1.5% on average. Its competing phases and elements may have used any of our builds. Put on one zero, their energies agreed within 0.13 meV per atom in nine of ten, but about one magnetic run in fifty ended in another state."}, "notes": ["A learned potential took the relaxation's first steps, and DFT finished it. No distortion of lower symmetry was looked for, except any that an order of spins or orbitals brings, so the crystal may be unstable against one.", "The values with spin–orbit coupling rest on a further run, with no atom moved. All the others leave it out.", "The hull is built from a list of measured and predicted phases of these elements, in the same method. Most of those were relaxed by a learned potential and then loosely by DFT, which in a few left the potential's cell as it was.", "In our tests the cohesive energies of 22 transition metals missed by 0.4 eV per atom on average, and a compound carries its elements' errors in proportion.", "The states at the Fermi level are averaged over about 0.1 eV.", "A label such as Pd1 counts that element's sites, in the structure's order.", "The formation energy is relative to fcc Pd (ferromagnetic in r²SCAN, unlike the real metal; the moments lower that metal by about 10 meV per Pd atom), fcc Al and grey Sn.", "Our list of phases has no other structure of this formula, so none was compared.", "r²SCAN puts grey tin, the reference for Sn, about 0.1 eV per atom too far below white tin, the metal (against the real difference in Mehl et al., arXiv:2010.07168). So a metal's formation energy can be about 0.1 eV too high for each Sn atom, as our fit to measured intermetallics also finds, with a wide scatter. That changes its energy above the hull only where elemental Sn is a competing phase."], "values": {"formation_energy_eV_per_atom": -0.561, "energy_above_hull_meV_per_atom": 40, "cohesive_energy_eV_per_atom": 4.51, "band_gap_eV": 0.0, "states_at_fermi_level_per_eV_per_atom": 0.71, "unenhanced_sommerfeld_coefficient_mJ_per_K2_per_mol_of_atoms": 1.68, "density_g_per_cm3": 10.41, "volume_Å3_per_atom": 15.02, "magnetic_order": "none", "formation_energy_with_spin_orbit_eV_per_atom": -0.558, "band_gap_with_spin_orbit_eV": 0.0, "states_at_fermi_level_with_spin_orbit_per_eV_per_atom": 0.7, "dimensions_of_bonding": 3, "is_polar": false, "nearest_neighbours_Å": {"Pd–Al": 2.73, "Pd–Pd": 2.73, "Pd–Sn": 2.78}, "neighbours": {"Pd1": "4 Sn at 2.78 Å and 8 Pd at 2.84 Å [cuboctahedron]", "Pd2": "4 Al at 2.73 Å and 8 Pd (4 at 2.73 and 4 at 2.78 Å) [cuboctahedron]", "Pd3": "8 Pd at 2.73 Å and 4 Al at 2.78 Å [cuboctahedron]", "Pd4": "8 Pd (2 at 2.73, 4 at 2.78 and 2 at 2.84 Å), 2 Al at 2.73 Å and 2 Sn at 2.84 Å [cuboctahedron]", "Al": "12 Pd (8 at 2.73 and 4 at 2.78 Å) [cuboctahedron]", "Sn": "12 Pd (4 at 2.78 and 8 at 2.84 Å) [cuboctahedron]"}, "shortest_distances_of_other_pairs_Å": {"Al–Al": 3.78, "Sn–Sn": 3.93, "Al–Sn": 3.95}, "lowest_mixture_of_other_formulas": [{"formula": "Pd13Al5", "space_group": "C2/m", "share_of_atoms": 0.5, "formation_energy_eV_per_atom": -0.714, "structure_is_by_analogy": true}, {"formula": "Pd3Sn", "space_group": "Pm-3m", "share_of_atoms": 0.333, "formation_energy_eV_per_atom": -0.5, "structure_is_from": "the Materials Project"}, {"formula": "Pd5Al", "space_group": "Pnma", "share_of_atoms": 0.167, "formation_energy_eV_per_atom": -0.463, "structure_is_from": "the Materials Project"}], "energy_above_that_mixture_meV_per_atom": 40}, "structure": {"cell": {"a": 3.927, "c": 11.688}, "sites": [["Pd", "1a", 0, 0, 0], ["Pd", "2e", 0, 0.5, 0.5], ["Pd", "2g", 0, 0, 0.3377], ["Pd", "4i", 0, 0.5, 0.1759], ["Al", "2h", 0.5, 0.5, 0.3382], ["Sn", "1c", 0.5, 0.5, 0]], "relaxed_in": "r²SCAN", "before_relaxation": {"source": "a calculated one from the Alexandria database", "space_group": "P4/mmm", "cell": {"a": 3.965, "c": 11.79}, "sites": [["Pd", "1a", 0, 0, 0], ["Pd", "2e", 0, 0.5, 0.5], ["Pd", "2g", 0, 0, 0.3381], ["Pd", "4i", 0, 0.5, 0.1761], ["Al", "2h", 0.5, 0.5, 0.3386], ["Sn", "1c", 0.5, 0.5, 0]]}}, "notes_on_the_results": {"notes": ["No lower state came from starting with parallel spins."]}, "run_times": {"relaxation_and_ground_state": ["The learned potential PET-MAD, first guess at the structure, which DFT may not use (12 atoms): 10 s on 4 vCPUs (Intel Xeon).", "r²SCAN single point, 5 runs (12 atoms): from 10 s (243 k-points, light settings) to 19 s (486 k-points) on 4 vCPUs (AMD EPYC), summing to 78 s.", "r²SCAN relaxation (12 atoms, 196 k-points, 5 steps): 10 s on 16 vCPUs (AMD EPYC).", "r²SCAN single point with band energies (12 atoms, 256 k-points, bands at 126 k-points): 13 s on 16 vCPUs (AMD EPYC).", "r²SCAN single point with density of states (12 atoms, 128 k-points, 1,024-point k-mesh for the density of states): 11 s on 16 vCPUs (AMD EPYC).", "r²SCAN+SOC single point with density of states (12 atoms, 128 k-points, 1,024-point k-mesh for the density of states): 26 s on 16 vCPUs (AMD EPYC).", "Together these used 22 vCPU-minutes."]}}